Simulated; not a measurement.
{"formula": "SrAg2O2", "space_group": "I4_1/amd", "property": "spin–orbit splittings at the band edges", "method": {"name": "r²SCAN with spin–orbit coupling", "program": "dft", "known_error": "In our tests on 11 semiconductors with no atom heavier than tellurium, r²SCAN's split-off energies were typically 5% under the measured ones (in Carrier and Wei, arXiv:cond-mat/0403409), while its gaps are usually too narrow, and its spin splittings have had only one test against measurement (Sakano et al., arXiv:1205.3005)."}, "notes": ["The bands, and so the gap, were made self-consistent with spin–orbit coupling, with no atom moved.", "The crystal has an inversion, which with time reversal keeps every level twofold, so no band's spins are split.", "The remaining notes are on the crystal's structure and ground state.", "r²SCAN puts Cu's and Ag's filled d levels too high, so such a compound's gap is typically 0.8 to 1.5 eV too narrow, and can close."], "values": {"r²SCAN_gap_without_the_coupling_eV": 1.79, "r²SCAN_gap_with_the_coupling_eV": 1.77, "valence_top_at": "Γ", "conduction_bottom_at": "Γ", "valence_spin_splitting_meV": 0, "valence_spin_splitting_coefficient_α_eV_Å": 0, "conduction_spin_splitting_meV": 0, "conduction_spin_splitting_coefficient_α_eV_Å": 0}, "structure": {"origin_choice": 2, "cell": {"a": 5.613, "c": 10.59}, "sites": [["Ag", "8c", 0, 0, 0], ["Sr", "4b", 0, 0.25, 0.375], ["O", "8e", 0, 0.25, 0.1464]], "relaxed_in": "r²SCAN", "starting_structure": "a calculated one from the Open Quantum Materials Database"}, "ground_state": {"method": "r²SCAN", "program": "dft", "energy_above_hull_meV_per_atom": 49, "magnetic_order": "none"}, "notes_on_the_results": {"notes": ["Without the coupling, neither edge is a threefold level that lies clear of the other bands, so no split-off energy is given."]}, "run_times": {"this_property": ["r²SCAN+SOC single point with band energies (10 atoms, 75 k-points, with a search for the band edges over many further k-points): 11 s on 16 vCPUs (AMD EPYC)."]}}